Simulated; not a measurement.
{"material": "amorphous Si₅₆Al₄₄ oxynitride with 9% N", "family": "silicate glasses and oxynitrides", "design": {"base": "Al", "second": "Si", "second_percent": 56, "third": null, "third_percent": 0, "fourth": null, "fourth_percent": 0, "nitrogen": 9}, "nominal_atomic_percent": {"Al": 16.28, "N": 5.67, "O": 57.34, "Si": 20.72}, "method": "One cell of this glass, which learned potentials quenched from the melt and DFT then relaxed. One cell's values scatter about the glass's. Springs kept the hot anions from pairing. So fast a quench leaves more disorder than a real glass has, and the composition may really crystallise or unmix. VASP then calculated the cells in r²SCAN+rVV10 at one k-point, without spin. A cell counts as relaxed if no force is over 0.15 eV/Å. A learned potential proposes how the ions follow a strain or a field, and directions in which it slides are pinned. That can leave one cell's modulus a fifth too high. The moduli are Voigt's averages, an upper bound. Neighbours are counted within 1.32 times the cation's usual distance to its three nearest anions, and their means are over the cations. The mean bond length averages each kind of bond's median. The formation energy is from the elements' crystals and molecules, whose runs had their own cutoff and k-meshes, with no correction. The electrons' responses are plain r²SCAN's. The spectrum is of independent electrons on a finer mesh, with the empty bands raised by HSE06's shift. Tauc's line is fitted where α is 30,000 to 200,000 per cm, and no gap is given where it ends well below the cells' lowest transitions. The index is at 633 nm, from ε∞ in a finite field, with that spectrum's dispersion.", "check_against_measurements": {"summary": "Against measurements on dense films and bulk glasses of oxides and oxynitrides, this method's mean error, and its root-mean-square error in a change, were: density 1% low and 5% (45 cases); Young's modulus 18% low and 21% (29 cases); index 1% high and 3% (34 cases); dielectric constant κ 3% low and 37% (76 cases); Tauc gap 13% low and 23% (31 cases, and 1 with no value). Over amorphous materials of all sorts, they were 1% high and 2% for 50 bond lengths, and 1% high and 13% for 53 coordination numbers. No formation energy or thermal conductivity was compared.", "properties": {"density": {"bar": "met", "least_change_taken_as_resolved": "12%"}, "Young's modulus": {"bar": "missed, with an error in a change of 21% (23% among films), against a bar of 11% and 64% for predicting no change", "least_change_taken_as_resolved": "26%"}, "refractive index": {"bar": "missed, with an error in a change of 4.1% among films, against a bar of 3.5% and 19% for predicting no change", "least_change_taken_as_resolved": "7%"}, "dielectric constant κ": {"bar": "missed, with an error in a change of 37% (45% among films), against a bar of 15% and 90% for predicting no change", "least_change_taken_as_resolved": "57%"}, "Tauc gap": {"bar": "missed, with an error in a change of 23%, against a bar of 9% and 39% for predicting no change", "least_change_taken_as_resolved": "26%"}, "mean bond length": {"bar": "missed, with an error in a change of 2.7% among films, against a bar of 2% and 22% for predicting no change", "least_change_taken_as_resolved": "4%"}, "mean coordination number": {"bar": "missed, with an error in a change of 13% (15% among films), against a bar of 10% and 69% for predicting no change", "least_change_taken_as_resolved": "17%"}}}, "atoms_in_the_cell": {"Al": 17, "N": 5, "O": 58, "Si": 20}, "density_g_per_cm3": 2.815, "youngs_modulus_gpa": 120.187, "mean_coordination": 4.324, "mean_bond_length_angstrom": 1.726, "formation_energy_ev_per_atom": -2.852, "bulk_modulus_gpa": 81.368, "shear_modulus_gpa": 47.929, "failures": [], "structure_from_the_learned_potential": {"cubic_cell_side_angstrom": 10.621, "positions_angstrom": {"Al": [[6.742, 0.346, 0.294], [10.523, 10.06, 0.75], [2.303, 3.202, 1.744], [9.235, 5.758, 5.413], [6.779, 0.491, 5.961], [1.503, 7.928, 9.777], [10.224, 2.138, 3.031], [2.789, 2.983, 7.654], [5.204, 7.378, 2.832], [8.447, 7.702, 1.76], [6.454, 6.61, 7.885], [7.717, 3.333, 7.009], [6.429, 5.422, 5.105], [4.269, 0.924, 8.301], [2.017, 2.267, 4.609], [4.136, 4.587, 3.85], [2.415, 5.993, 1.442]], "N": [[5.986, 6.703, 9.686], [5.423, 0.728, 4.643], [0.171, 0.554, 7.045], [3.639, 9.886, 2.888], [4.495, 9.717, 7.91]], "O": [[3.504, 7.357, 2.201], [6.729, 0.301, 7.729], [1.431, 3.81, 0.373], [1.696, 0.456, 4.669], [3.414, 2.014, 1.169], [3.329, 5.58, 5.066], [1.899, 8.976, 8.147], [6.76, 2.23, 6.042], [2.375, 6.639, 10.474], [3.01, 9.132, 5.615], [1.031, 2.903, 8.496], [6.909, 3.556, 8.54], [10.3, 4.935, 9.301], [5.499, 5.904, 3.618], [0.87, 5.79, 2.189], [10.224, 9.468, 4.887], [5.182, 0.957, 10.031], [3.136, 4.658, 7.529], [7.465, 2.046, 0.086], [5.562, 3.849, 4.75], [8.399, 8.625, 3.309], [9.865, 2.485, 10.233], [6.712, 8.231, 7.426], [5.469, 5.801, 6.642], [1.473, 2.777, 6.196], [6.09, 0.063, 1.925], [1.412, 8.768, 3.422], [2.464, 0.803, 8.162], [3.281, 4.62, 2.257], [1.26, 2.791, 3.122], [0.317, 10.299, 9.657], [4.245, 2.074, 6.749], [1.789, 9.111, 0.662], [10.119, 8.652, 1.847], [9.385, 2.923, 7.139], [8.196, 6.166, 8.504], [10.011, 1.51, 4.649], [6.358, 7.754, 1.519], [8.429, 7.447, 0.062], [8.842, 2.614, 2.134], [10.16, 6.106, 6.823], [3.478, 7.209, 7.283], [10.255, 7.019, 4.152], [7.562, 6.961, 5.079], [6.511, 9.382, 9.87], [8.625, 0.085, 0.546], [10.61, 7.477, 9.071], [4.316, 8.812, 0.319], [3.633, 2.757, 4.328], [7.829, 4.767, 5.986], [10.589, 0.958, 1.661], [5.419, 3.513, 0.218], [8.798, 6.083, 2.284], [7.688, 9.755, 5.486], [5.839, 8.752, 3.885], [7.704, 4.755, 0.109], [9.901, 4.616, 4.179], [3.708, 2.595, 9.125]], "Si": [[0.34, 3.592, 9.86], [10.361, 8.542, 3.532], [9.053, 1.705, 0.8], [5.279, 10.391, 3.275], [7.611, 6.228, 10.092], [0.195, 2.309, 7.169], [6.144, 9.501, 8.182], [1.156, 10.502, 8.32], [3.303, 8.793, 7.195], [3.747, 5.764, 6.597], [6.886, 3.486, 10.14], [10.161, 5.724, 3.033], [2.508, 9.669, 4.177], [0.077, 0.27, 5.379], [9.927, 6.218, 8.386], [5.09, 2.321, 5.28], [3.177, 8.872, 1.494], [7.397, 8.508, 4.575], [4.373, 2.311, 10.56], [5.737, 8.077, 0.011]]}}, "structure_relaxed_by_dft": {"cubic_cell_side_angstrom": 10.599, "positions_angstrom": {"Al": [[6.73, 0.337, 0.286], [10.477, 10.047, 0.747], [2.298, 3.184, 1.752], [9.229, 5.736, 5.393], [6.779, 0.495, 5.953], [1.504, 7.909, 9.757], [10.173, 2.167, 3.045], [2.779, 2.972, 7.645], [5.199, 7.36, 2.82], [8.417, 7.697, 1.745], [6.449, 6.586, 7.858], [7.696, 3.336, 7.004], [6.421, 5.407, 5.086], [4.25, 0.927, 8.289], [2.01, 2.264, 4.598], [4.125, 4.575, 3.842], [2.417, 5.974, 1.431]], "N": [[5.987, 6.682, 9.66], [5.419, 0.723, 4.643], [0.153, 0.548, 7.034], [3.63, 9.868, 2.882], [4.503, 9.71, 7.887]], "O": [[3.5, 7.34, 2.193], [6.773, 0.296, 7.718], [1.439, 3.794, 0.378], [1.683, 0.458, 4.658], [3.408, 1.989, 1.187], [3.305, 5.563, 5.056], [1.904, 8.964, 8.141], [6.747, 2.231, 6.038], [2.39, 6.619, 10.438], [3.0, 9.124, 5.609], [1.03, 2.896, 8.484], [6.873, 3.565, 8.527], [10.29, 4.937, 9.293], [5.481, 5.889, 3.612], [0.864, 5.785, 2.164], [10.207, 9.431, 4.882], [5.175, 0.954, 10.007], [3.123, 4.648, 7.524], [7.443, 2.039, 0.084], [5.548, 3.844, 4.752], [8.389, 8.609, 3.299], [9.834, 2.493, 10.217], [6.697, 8.206, 7.391], [5.454, 5.783, 6.622], [1.466, 2.763, 6.184], [6.088, 0.058, 1.921], [1.41, 8.738, 3.41], [2.452, 0.809, 8.13], [3.273, 4.606, 2.253], [1.244, 2.786, 3.12], [0.317, 10.307, 9.647], [4.231, 2.076, 6.744], [1.782, 9.091, 0.65], [10.097, 8.638, 1.835], [9.359, 2.92, 7.144], [8.188, 6.143, 8.474], [9.966, 1.501, 4.647], [6.359, 7.738, 1.514], [8.424, 7.436, 0.049], [8.795, 2.626, 2.134], [10.166, 6.076, 6.798], [3.479, 7.2, 7.269], [10.226, 6.985, 4.144], [7.547, 6.943, 5.062], [6.503, 9.359, 9.844], [8.601, 0.079, 0.541], [10.587, 7.478, 9.044], [4.314, 8.801, 0.321], [3.627, 2.743, 4.311], [7.819, 4.759, 5.973], [10.541, 0.969, 1.673], [5.399, 3.512, 0.235], [8.767, 6.076, 2.271], [7.691, 9.746, 5.463], [5.827, 8.733, 3.876], [7.702, 4.741, 0.115], [9.879, 4.58, 4.15], [3.685, 2.586, 9.123]], "Si": [[0.343, 3.587, 9.844], [10.334, 8.515, 3.519], [9.027, 1.706, 0.806], [5.272, 10.375, 3.27], [7.604, 6.212, 10.068], [0.188, 2.303, 7.161], [6.154, 9.485, 8.155], [1.146, 10.483, 8.303], [3.307, 8.784, 7.184], [3.737, 5.75, 6.586], [6.864, 3.482, 10.129], [10.134, 5.702, 3.009], [2.499, 9.648, 4.167], [0.062, 0.262, 5.37], [9.915, 6.209, 8.359], [5.084, 2.316, 5.274], [3.167, 8.858, 1.489], [7.384, 8.493, 4.566], [4.361, 2.301, 10.549], [5.727, 8.055, 0.002]]}}, "run_times": ["melt and quench on the learned potential PET-MAD-S 1.6 (with VASP's single points, to correct its pressure), 6 runs (100 atoms): 3,446 to 6,799 s each on 4 vCPUs (AMD EPYC, Intel Xeon).", "r²SCAN+rVV10 relaxation in VASP, 6 runs (100 atoms): 187 to 398 s each on 16 vCPUs (AMD EPYC, Intel Xeon).", "r²SCAN response to a field in VASP, 4 runs (100 atoms): 569 to 1,020 s each on 16 vCPUs (AMD EPYC, Intel Xeon).", "r²SCAN+rVV10 force constants in VASP, 4 runs (100 atoms): 376 to 492 s each on 16 vCPUs (Intel Xeon).", "r²SCAN+rVV10 elastic constants in VASP, 6 runs (100 atoms): 799 to 1,158 s each on 16 vCPUs (AMD EPYC, Intel Xeon).", "HSE06 levels in VASP, 4 runs (100 atoms): 97 to 143 s each on 16 vCPUs (AMD EPYC).", "r²SCAN optical spectrum in VASP, 4 runs (100 atoms): 344 to 546 s each on 16 vCPUs (AMD EPYC)."]}